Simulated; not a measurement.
{"formula": "Y2Si4CN6", "space_group": "P2_1/c", "property": "band gap under pressure", "method": {"name": "r²SCAN, from cells of slightly less and more volume with the shape and atoms relaxed, at 0 K", "program": "dft", "known_error": "In our tests of r²SCAN on nine mostly stiff crystals without moments, the gap's dE/d ln V was on average 1.0 eV from the measured one and its dE/dP 7 meV per GPa, though a soft crystal's error per GPa can be many times that."}, "notes": ["The remaining notes are on the crystal's structure and ground state.", "The gap in r²SCAN is typically 20 to 30% too narrow, by our tests."], "structure": {"cell": {"a": 5.921, "b": 9.922, "c": 11.882, "beta": 119.63}, "sites": [["Y", "4e", 0.1562, 0.0875, 0.4185], ["Y", "4e", 0.1703, 0.066, 0.9053], ["Si", "4e", 0.1772, 0.2276, 0.659], ["Si", "4e", 0.2993, 0.706, 0.8238], ["Si", "4e", 0.3362, 0.7119, 0.5792], ["Si", "4e", 0.495, 0.5205, 0.2496], ["C", "4e", 0.4762, 0.7085, 0.2466], ["N", "4e", 0.0037, 0.2097, 0.0018], ["N", "4e", 0.0184, 0.2378, 0.2455], ["N", "4e", 0.2015, 0.054, 0.6371], ["N", "4e", 0.2603, 0.5361, 0.7788], ["N", "4e", 0.4405, 0.5441, 0.6016], ["N", "4e", 0.4614, 0.7155, 0.9901]], "relaxed_in": "r²SCAN", "starting_structure": "a calculated one from the Materials Project"}, "values": {"gap_slope_with_pressure_meV_per_GPa": 22.3, "gap_slope_with_log_volume_eV": -3.91, "least_direct_gap_slope_with_log_volume_eV": -4.85, "hydrostatic_bulk_modulus_GPa": 175}, "ground_state": {"method": "r²SCAN", "program": "dft", "energy_above_hull_meV_per_atom": 0, "band_gap_eV": 3.58, "magnetic_order": "none"}, "notes_on_the_results": {"notes": ["With 2% less and more volume (steps of 0.02 in ln V), and the shape and atoms relaxed, the pressure changes by +3.63 and −3.38 GPa, which is a bulk modulus of 175 GPa. Each 1% of volume changes a by 0.26%, b by 0.51% and c by 0.26%, and the angles too.", "The r²SCAN gap changes by +80 meV when squeezed and by −77 meV when stretched, so dE/d ln V is −3.91 eV and dE/dP is 22.3 meV per GPa.", "The least direct gap changes by +104 meV when squeezed and by −90 meV when stretched, so its dE/d ln V is −4.85 eV and its dE/dP is 27.7 meV per GPa."]}, "run_times": {"this_property": ["r²SCAN relaxation in a fixed cell, 9 runs (52 atoms, 60 k-points): from 38 s (4 steps) to 65 s (5 steps) on 16 vCPUs (AMD EPYC), summing to 7.3 min.", "r²SCAN single point with band energies, 3 runs (52 atoms, 16 k-points): from 33 s to 36 s (both of those: bands at 74 k-points) on 16 vCPUs (AMD EPYC), summing to 1.8 min.", "Together these used 2.4 vCPU-hours."]}}